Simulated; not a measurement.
{"formula": "Bi2SbTe", "space_group": "R-3m", "property": "Mössbauer parameters", "of": {"nucleus": "121Sb"}, "method": {"name": "r²SCAN+rVV10", "program": "dft", "known_error": "In our tests its isomer shifts missed 16 measured ones by 0.5 mm/s on average, and its quadrupole couplings missed 83 measured ones of various elements, three of them Sb's, by 10% in the median."}, "notes": ["The parameters are for atoms at rest. Velocities are for the γ ray of 37.13 keV. The coupling is eQVzz, for the ground level's tabulated quadrupole moment Q of −543 mb (Stone, IAEA, INDC(NDS)-0833, 2021).", "The isomer shift is against InSb, from the density at the nucleus by a straight line that is fitted to the measured shifts of 16 sites. In our tests that line put InSb itself at +0.47 mm/s, and not at zero. How well it ranks similar crystals hasn't been tested.", "Spin–orbit coupling is left out, which can move the gradients at and beside Bi, Sb and Te. In our tests it moved some heavy elements' by next to nothing, and Bi's in Bi₂Se₃ by over half."], "structure": {"cell": {"a": 4.467, "c": 22.453}, "sites": [["Bi", "6c", 0, 0, 0.2535], ["Sb", "3a", 0, 0, 0], ["Te", "3b", 0, 0, 0.5]], "relaxed_in": "r²SCAN+rVV10", "starting_structure": "a calculated one from the Alexandria database"}, "values": {"sites": {"Sb": {"isomer_shift_mm_per_s": -1.39, "quadrupole_coupling_mm_per_s": null}}}, "ground_state": {"method": "r²SCAN+rVV10", "program": "dft", "energy_above_hull_meV_per_atom": 84, "magnetic_order": "none"}, "notes_on_the_results": {"notes": ["At Sb the calculation gives a quadrupole coupling eQVzz of +0.01 mm/s, from Vzz = −0.017 along c and η = 0 (a coarser mesh of k-points changes it by 0.03 mm/s), with Vzz in 10²¹ V/m². The mesh changes the quadrupole coupling by more than its size, so it isn't given as a value.", "By Löwdin's projections, Sb's valence shell holds 1.74 s and 3.41 p electrons, of which the p orbital along the axis of Vzz holds 1.14 electrons, and the two across it 1.13 each on average. These counts move charge from anions to cations, so they compare only between sites with like neighbours, and to about 0.03 electron. In our tests an imbalance of under 0.2 electron followed the gradient poorly. In a few test crystals an s electron was worth about −19 mm/s of shift, and a p electron +1."]}, "run_times": {"this_property": ["r²SCAN+rVV10 single point with electric field gradients, 2 runs (4 atoms): 11 s (2,916 k-points) and 18 s (8,788 k-points) on 16 vCPUs (AMD EPYC).", "r²SCAN+rVV10 single point (4 atoms, 1,728 k-points): 25 s on 4 vCPUs (AMD EPYC).", "Together these used 9.4 vCPU-minutes."]}}